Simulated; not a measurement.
{"formula": "SrTaF7", "space_group": "P2_1/m", "property": "infrared spectrum", "method": {"name": "r²SCAN, from the harmonic vibrations at Γ and the Born charges", "program": "dft", "known_error": "In our tests of r²SCAN on 200 measured infrared and Raman lines of 41 crystals, half of the frequencies were within 1.6% and nine in ten within 7%, soft ones worst, but no intensity was compared with a measurement."}, "notes": ["By symmetry, the optical modes are 16Ag + 11Bg, seen in Raman spectra alone; and 10Au + 14Bu, seen in infrared spectra alone.", "The lines are at their harmonic, transverse frequencies. Stability away from Γ wasn't calculated. Only some are described one by one, mostly the strongest. Intensities are areas, averaged over directions and for a mole of the formula as it's written. A relative one has the largest as 100, and is null where symmetry forbids the line. Brackets give the direction of the field that is absorbed. Only the main shares of the kinetic energy are given. A line with no motion named may still stretch bonds.", "The values leave out spin–orbit coupling.", "The remaining notes are on the crystal's structure and ground state.", "The gap of a halide in r²SCAN is typically 25 to 35% too narrow, by our tests."], "caution": "Some of these results are doubtful; see the notes after them.", "values": {"infrared_active_lines": 24, "strongest_line_cm-1": 502, "its_intensity_km_per_mol": 403, "total_intensity_km_per_mol": 2451, "highest_polar_longitudinal_frequency_cm-1": 664, "lines": [{"frequency_cm-1": 45, "symmetry": "Bg", "relative_intensity": null, "raman_active": true, "kinetic_energy": "F 78%, Ta 16%", "motion": "turns TaF₇ groups"}, {"frequency_cm-1": 118, "symmetry": "Bu (⊥ b)", "relative_intensity": 35, "raman_active": false, "kinetic_energy": "Sr 74%, F 19%"}, {"frequency_cm-1": 168, "symmetry": "Bu (⊥ b)", "relative_intensity": 33, "raman_active": false, "kinetic_energy": "Sr 56%, F 38%"}, {"frequency_cm-1": 259, "symmetry": "Au (∥ b)", "relative_intensity": 35, "raman_active": false, "kinetic_energy": "F 71%, Ta 29%", "motion": "bends TaF₇ groups"}, {"frequency_cm-1": 286, "symmetry": "Bu (⊥ b)", "relative_intensity": 36, "raman_active": false, "kinetic_energy": "F 65%, Ta 33%", "motion": "bends TaF₇ groups"}, {"frequency_cm-1": 487, "symmetry": "Bu (⊥ b)", "relative_intensity": 59, "raman_active": false, "kinetic_energy": "F 94%", "motion": "stretches Ta–F antisymmetrically"}, {"frequency_cm-1": 502, "symmetry": "Bu (⊥ b)", "relative_intensity": 100, "raman_active": false, "kinetic_energy": "F 91%", "motion": "stretches Ta–F antisymmetrically"}, {"frequency_cm-1": 570, "symmetry": "Au (∥ b)", "relative_intensity": 99, "raman_active": false, "kinetic_energy": "F 89%", "motion": "stretches Ta–F antisymmetrically"}, {"frequency_cm-1": 587, "symmetry": "Bu (⊥ b)", "relative_intensity": 73, "raman_active": false, "kinetic_energy": "F 91%", "motion": "stretches Ta–F antisymmetrically"}, {"frequency_cm-1": 661, "symmetry": "Ag", "relative_intensity": null, "raman_active": true, "kinetic_energy": "F 100%", "motion": "stretches Ta–F symmetrically"}], "all_absorbing_lines_cm-1": [89, 98, 101, 118, 141, 148, 159, 168, 259, 266, 284, 286, 299, 319, 339, 344, 383, 434, 451, 487, 502, 570, 587, 655], "their_relative_intensities": [4, 7, 17, 35, 0, 10, 5, 33, 35, 32, 2, 36, 1, 4, 10, 5, 3, 24, 10, 59, 100, 99, 73, 5]}, "structure": {"cell": {"a": 4.874, "b": 7.219, "c": 6.717, "beta": 94.31}, "sites": [["Sr", "2e", 0.0314, 0.25, 0.3168], ["Ta", "2e", 0.4644, 0.25, 0.7817], ["F", "2e", 0.1667, 0.25, 0.9541], ["F", "2e", 0.5839, 0.25, 0.5054], ["F", "2e", 0.6486, 0.25, 0.0518], ["F", "4f", 0.1925, 0.0758, 0.6412], ["F", "4f", 0.3235, 0.5266, 0.2153]], "relaxed_in": "r²SCAN", "starting_structure": "a calculated one from the Materials Project"}, "ground_state": {"method": "r²SCAN", "program": "dft", "energy_above_hull_meV_per_atom": 0, "magnetic_order": "none"}, "notes_on_the_results": {"notes": ["The second strongest line, at 570 cm⁻¹, is 99% as strong as the strongest, so a small error could make them change places.", "The Born charges, as means over directions and each element's atoms, are 2.73 for Sr, 5.08 for Ta and −1.12 for F."]}, "run_times": {"this_property": ["r²SCAN DFPT Γ-point phonons, permittivity and Born charges with their ground state (18 atoms, 40 k-points): 5.5 min on 16 vCPUs (Intel Xeon)."]}}